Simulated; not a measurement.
{"formula": "AlZrSbO6", "space_group": "P4_2nm", "property": "Seebeck coefficient against doping and temperature", "of": {"carriers": "electrons"}, "method": {"name": "Boltzmann equation at a constant relaxation time, on HSE06's bands with spin–orbit coupling, as our own script fitted them to its levels and r²SCAN's", "program": "The DFT code and BoltzTraP2 26.3.1", "known_error": "In our only tests with gaps over 1 eV in r²SCAN, on three oxides and TiCoSb, whose gaps reach 2.2 eV, it fell short of all 14 measured coefficients, typically by a third. Our checks add no k-points between the lines that a note describes, so a value can occasionally be off by several times what they show, above all where many bands cross near an edge, as in a supercell."}, "notes": ["Each mass is that of one parabolic band with as many electrons and the same conductivity or Seebeck coefficient.", "The values without an axis are for grains of all orientations side by side.", "While one sign of carrier conducts, the coefficient depends on how the relaxation time changes with energy, and not on its length. The second set of values has scattering in proportion to the density of states, which in doped crystals missed measurements by more, nearly always falling short, and sometimes had the wrong sign.", "Doping only moves the Fermi level in the static crystal's bands, which is crude at 10²¹ per cm³. Phonon drag and polarons are left out, and whether the crystal can be so doped or so heated isn't calculated.", "The remaining notes are on the crystal's structure and ground state.", "The gap in r²SCAN is typically 20 to 30% too narrow, by our tests."], "caution": "Some of these results are doubtful; see the notes after them.", "structure": {"cell": {"a": 4.658, "c": 9.209}, "sites": [["Al", "2a", 0, 0, 0], ["Zr", "2a", 0, 0, 0.3315], ["Sb", "2a", 0, 0, 0.6663], ["O", "4c", 0.1839, 0.1839, 0.8373], ["O", "4c", 0.1973, 0.1973, 0.1557], ["O", "4c", 0.2049, 0.2049, 0.5073]], "relaxed_in": "r²SCAN", "starting_structure": "a calculated one from the Alexandria database"}, "values": {"net_doping_per_cm3": [1e+18, 1e+19, 1e+20, 1e+21], "seebeck_coefficient_microvolt_per_K": {"300 K": [-496, -300, -128, -43], "600 K": [-595, -398, -211, -84], "900 K": [-660, -463, -271, -118]}, "seebeck_coefficient_with_scattering_by_density_of_states_microvolt_per_K": {"300 K": [-445, -250, -85, -7], "600 K": [-532, -335, -149, -21], "900 K": [-586, -388, -196, -43]}, "seebeck_coefficient_by_axis_microvolt_per_K": {"a": {"300 K": [-493, -297, -124, -45], "600 K": [-592, -395, -208, -94], "900 K": [-664, -467, -277, -137]}, "c": {"300 K": [-498, -302, -130, -41], "600 K": [-598, -400, -213, -77], "900 K": [-658, -460, -267, -104]}}, "conductivity_over_relaxation_time_1e18_per_ohm_m_s": {"300 K": [0.03, 0.3, 2.9, 23], "600 K": [0.028, 0.28, 2.7, 22], "900 K": [0.025, 0.25, 2.5, 20]}, "conductivity_over_relaxation_time_by_axis_1e18_per_ohm_m_s": {"a": {"300 K": [0.019, 0.19, 1.8, 13], "600 K": [0.017, 0.17, 1.6, 13], "900 K": [0.015, 0.15, 1.5, 13]}, "c": {"300 K": [0.053, 0.53, 5.1, 43], "600 K": [0.05, 0.5, 4.8, 40], "900 K": [0.045, 0.45, 4.4, 36]}}, "fermi_level_above_the_conduction_band_bottom_eV": {"300 K": [-0.08, -0.02, 0.07, 0.29], "600 K": [-0.23, -0.11, 0.03, 0.27], "900 K": [-0.4, -0.22, -0.03, 0.24]}, "conductivity_mass_in_electron_masses": {"300 K": [0.93, 0.94, 0.98, 1.2], "600 K": [1.0, 1.0, 1.0, 1.3], "900 K": [1.1, 1.1, 1.1, 1.4]}, "seebeck_mass_in_electron_masses": {"300 K": [1.0, 1.0, 1.1, 1.4], "600 K": [1.1, 1.1, 1.1, 1.5], "900 K": [1.2, 1.2, 1.2, 1.5]}, "highest_power_factor_over_relaxation_time_1e10_W_per_m_K2_s": {"300 K": 4.7, "600 K": 15, "900 K": 29}, "doping_at_that_power_factor_per_cm3": {"300 K": 1e+20, "600 K": 1e+21, "900 K": 9e+20}, "seebeck_coefficient_at_that_power_factor_microvolt_per_K": {"300 K": -125, "600 K": -84, "900 K": -124}, "with_a_coefficient_of_at_least_100_microvolt_per_K": {"highest_power_factor_over_relaxation_time_1e10_W_per_m_K2_s": {"600 K": 15}, "doping_at_that_power_factor_per_cm3": {"600 K": 6e+20}, "seebeck_coefficient_at_that_power_factor_microvolt_per_K": {"600 K": -101}}, "gap_of_these_bands_eV": 4.41}, "ground_state": {"method": "r²SCAN", "program": "dft", "energy_above_hull_meV_per_atom": 60, "magnetic_order": "none"}, "notes_on_the_results": {"notes": ["The bands are r²SCAN's, corrected by a fit to HSE06's own levels at 36 k-points. Near the edges the fit misses a point that is left out of it by about 2 meV, on average.", "The bands have a gap of 4.41 eV, against a gap of 3.26 eV in r²SCAN with spin–orbit coupling.", "Within 0.3 eV of their bottom, the conduction bands have minima at Γ (one valley).", "The sums count the calculated bands' states within 1.2 eV of the band edges, with BoltzTraP2's limit on the Fermi function's argument (fd._FD_XMAX) set to 60. For the second set, our script finds the mean squared velocity at each energy in bins of 0.005 meV, on up to eight randomly shifted k-meshes.", "BoltzTraP2 interpolated the bands from 281 k-points that symmetry leaves distinct, and misses further points near the edges by about 1 meV. The crystal's lattice planes lie up to 9.2 Å apart, so each k-point near a band edge was put on a line of 12 across the zone, at right angles to those planes. As a check, the sums were repeated with lines of half as many, and with a Fourier series that is smoother from one line to the next, each time with other random shifts. That changes the given tables of Seebeck coefficients and conductivities by 2% or less, with a coefficient's size taken as at least 86 μV/K and at most 500.", "The highest power factor is sought among the dopings of 10¹⁷ to 10²¹ per cm³ that give the coefficient the carriers' own sign, and leave the Fermi level within 0.5 eV of the gap. At 600 K it is still rising at one of those limits. At 600 K its coefficient is under 100 μV/K in size, so the carriers' own conduction of heat would leave a poor thermoelectric."]}, "run_times": {"this_property": ["r²SCAN+SOC single point with band energies, 4 runs (18 atoms, 75 k-points): from 15 s (bands at 6 k-points) to 48 s (bands at 63 k-points) on 16 vCPUs (Intel Xeon), summing to 2.1 min.", "Gaussian-process model of a hybrid's correction to the bands, 3 runs: 2 s each on 4 vCPUs (AMD EPYC), summing to 6 s.", "HSE06+SOC single point with band energies, 2 runs (18 atoms, 18 k-points, light settings): 4.0 min (bands at 12 k-points) and 7.8 min (bands at 18 k-points) on 16 vCPUs (Intel Xeon).", "r²SCAN+SOC single point with band energies, 2 runs (18 atoms, 75 k-points, bands at 97 k-points): 49 s to 1.8 min each on 16 vCPUs (Intel Xeon).", "BoltzTraP2, band interpolation and Boltzmann transport, 3 runs (18 atoms, 18 bands): from 24 s (186 irreducible k-points) to 31 s (281 irreducible k-points) on 4 vCPUs (AMD EPYC), summing to 82 s.", "BoltzTraP2, band interpolation and search for valleys (18 atoms, 18 bands, 93 irreducible k-points): 2 s on 4 vCPUs (AMD EPYC).", "Together these used 4.5 vCPU-hours."]}}